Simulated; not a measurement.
{"formula": "Pt5AlP", "space_group": "P4/mmm", "property": "band gap", "method": {"name": "HSE06, without phonons or spin–orbit coupling, but for the values that name the coupling", "program": "dft", "known_error": "In our tests HSE06 closed several narrow gaps, of up to 0.3 eV, and an optical one of 0.75 eV. A zero can also be false where the real crystal has a lower symmetry."}, "structure": {"cell": {"a": 3.915, "c": 6.829}, "sites": [["Pt", "1a", 0, 0, 0], ["Pt", "4i", 0, 0.5, 0.2873], ["Al", "1c", 0.5, 0.5, 0], ["P", "1b", 0, 0, 0.5]], "relaxed_in": "r²SCAN", "starting_structure": "a calculated one from the Materials Project"}, "values": {"band_gap_eV": 0.0, "band_gap_with_spin_orbit_eV": 0.0}, "ground_state": {"method": "r²SCAN", "program": "dft", "energy_above_hull_meV_per_atom": 0, "band_gap_eV": 0.0, "band_gap_with_spin_orbit_eV": 0.0, "magnetic_order": "none"}, "notes_on_the_results": {"notes": ["When HSE06 is made self-consistent with spin–orbit coupling, there is still no gap."]}, "run_times": {"this_property": ["HSE06 single point with band energies (7 atoms, 128 k-points, bands at 5 k-points): 32 s on 16 vCPUs (AMD EPYC).", "r²SCAN+SOC single point with band energies (7 atoms, 294 k-points, with a search for the band edges): 83 s on 16 vCPUs (Intel Xeon).", "HSE06+SOC single point with band energies (7 atoms, 128 k-points, bands at 3 k-points): 1.9 min on 16 vCPUs (AMD EPYC).", "Together these used 61 vCPU-minutes."]}}